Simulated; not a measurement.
{"formula": "Re4Si7", "space_group": "Cm", "property": "the band gap in LAK, TASK, mTASK or HLE17, semilocal stand-ins for a hybrid", "method": {"name": "a meta-GGA made for gaps, starting from the crystal as relaxed in r²SCAN", "program": "VASP 6.6.1", "settings": {"functional": "HLE17"}, "run_in": "HLE17", "in_general": "Each meta-GGA is self-consistent on the ground state's structure and magnetic order, without spin–orbit coupling. In our tests against measured gaps, mean errors for s–p semiconductors and wide-gap insulators were: TASK +0.1 and −0.5 eV, mTASK +0.4 and +0.5, LAK −0.2 and −2.4, HLE17 −0.3 and −1.7, and r²SCAN −0.6 and −2.5. All were low for oxides with empty d shells, and TASK averaged −0.7 in oxides and fluorides. VASP gives the levels, and our own scripts find the band edges. Any check in GPAW calls Libxc through a wrapper of our own for LAK and HLE17, and makes some of its PAW files afresh.", "caveats": ["HLE17's authors scaled its exchange and correlation empirically, partly to match semiconductors' measured band gaps, and this crystal may have been among those used.", "The semiconductor called ReSi₂ lacks an eighth of that Si. This is Re₄Si₇, with those vacancies ordered."]}, "values": {"band_gap_in_HLE17_in_eV": 0.18, "excess_of_the_least_direct_gap_over_the_band_gap_in_HLE17_in_eV": 0.25}, "structure": {"cell": {"a": 23.149, "b": 3.141, "c": 8.287, "beta": 92.82}, "sites": [["Re", "2a", 0, 0, 0], ["Re", "2a", 0.1161, 0, 0.8585], ["Re", "2a", 0.2455, 0, 0.7395], ["Re", "2a", 0.3711, 0, 0.6078], ["Re", "2a", 0.4972, 0, 0.4774], ["Re", "2a", 0.6223, 0, 0.3676], ["Re", "2a", 0.7462, 0, 0.2566], ["Re", "2a", 0.8706, 0, 0.1137], ["Si", "2a", 0.0381, 0, 0.2838], ["Si", "2a", 0.0774, 0, 0.5743], ["Si", "2a", 0.1728, 0, 0.1298], ["Si", "2a", 0.2035, 0, 0.4497], ["Si", "2a", 0.3287, 0, 0.3127], ["Si", "2a", 0.3414, 0, 0.8926], ["Si", "2a", 0.4528, 0, 0.1852], ["Si", "2a", 0.5301, 0, 0.7793], ["Si", "2a", 0.5823, 0, 0.0718], ["Si", "2a", 0.6634, 0, 0.6761], ["Si", "2a", 0.7597, 0, 0.9702], ["Si", "2a", 0.7896, 0, 0.5454], ["Si", "2a", 0.9157, 0, 0.4161], ["Si", "2a", 0.9227, 0, 0.797]], "relaxed_in": "r²SCAN", "starting_structure": "a calculated one from the Materials Project"}, "notes_on_the_results": {"notes": ["Band gap in HLE17, by VASP, on the structure that r²SCAN gave: 0.18 eV, indirect, from the zone-boundary point k = (1, 0, 0) to a point near k = (1, 0.19, 0). The least direct gap is 0.43 eV, at a point near k = (0.69, 0, −0.21). Here k is in the reciprocal axes of the conventional cell.", "Band gap in r²SCAN itself, by our DFT code in the ground state: none, as the valence and conduction bands overlap, by at least 0.03 eV. The valence bands' top is at the zone-boundary point k = (1, 0, 0), and the conduction bands' bottom at a point near k = (1, 0.16, 0)."]}, "run_times": {"this_calculation": ["VASP, HLE17 ground state and band-edge search (22 atoms, 80 k-points): 26 min on 16 vCPUs (AMD EPYC)."]}}